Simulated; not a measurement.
{"formula": "FeNi6Pd", "space_group": "P-6m2", "property": "electric field gradients and quadrupole couplings", "method": {"name": "r²SCAN", "program": "our DFT code", "known_error": "In our tests on 74 crystals, none a known magnet or with a U, 83 quadrupole couplings lay typically 10% from the measured ones, but small ones can be far off, and in four salts with nearly degenerate d orbitals Fe's Mössbauer splittings were mostly 1.6 to 3 times too large."}, "notes": ["The gradients are for atoms at rest. Vzz is the tensor's principal value of largest size. A coupling is the size of eQVzz/h, for the isotope's tabulated quadrupole moment Q (Stone, IAEA, INDC(NDS)-0833, 2021). A site's number counts its element's sites in the structure's order.", "The gradients are those of the magnetic state, whose order, uneven filling of the orbitals or slight distortion can give a site a gradient or an asymmetry that the structure's symmetry forbids. Where it makes a site's atoms differ, the largest is given. An NQR line leaves out the hyperfine field of that order, which would split it.", "The remaining notes are on the crystal's structure and ground state.", "r²SCAN puts the magnetic metals Cr, Fe and Co too low in energy beside many of their compounds, so one that has been made can seem unstable, most of all where that element is among its competing phases.", "r²SCAN can give a metal moments that are too large, or that the real one lacks, and can choose the wrong order."], "caution": "Some of these results are doubtful; see the notes after them.", "values": {"sites": {"Fe": {"Vzz_1e21_V_per_m2": 0.12, "asymmetry": 0.0}, "Ni1": {"Vzz_1e21_V_per_m2": 1.48, "asymmetry": 0.6, "Vzz_axis": "at right angles to c (towards a neighbouring Fe)", "isotope": "61Ni", "quadrupole_coupling_size_MHz": 5.8, "highest_NQR_line_MHz": 3.07}, "Ni2": {"Vzz_1e21_V_per_m2": -2.57, "asymmetry": 0.42, "Vzz_axis": "at right angles to c (towards a neighbouring Pd)", "isotope": "61Ni", "quadrupole_coupling_size_MHz": 10.1, "highest_NQR_line_MHz": 5.17}, "Pd": {"Vzz_1e21_V_per_m2": null}}}, "structure": {"cell": {"a": 5.052, "c": 4.098}, "sites": [["Fe", "1a", 0, 0, 0], ["Ni", "3j", 0.5038, 0.4962, 0], ["Ni", "3k", 0.8304, 0.1696, 0.5], ["Pd", "1d", "1/3", "2/3", 0.5]], "relaxed_in": "r²SCAN", "starting_structure": "a calculated one from the Alexandria database"}, "ground_state": {"method": "r²SCAN", "program": "our DFT code", "energy_above_hull_meV_per_atom": 81, "magnetic_order": "ferromagnetic"}, "notes_on_the_results": {"notes": ["In 10²¹ V/m², Vzz comes out as −0.33 (asymmetry 0.00) at Pd. That isn't given as a value, since it changes much with the k-points.", "By Löwdin's projections, Ni1's d orbitals hold 8.81 electrons, and dxy + dx²−y² − (dxz + dyz)/2 − dz² is +0.02, with z along the axis of Vzz; Ni2's d orbitals hold 8.80 electrons, and dxy + dx²−y² − (dxz + dyz)/2 − dz² is −0.05, with z along the axis of Vzz. These counts move charge from anions to cations, so they compare only between sites with like neighbours, and to about 0.03 electron. A positive imbalance makes Vzz more positive, but uneven p orbitals, which aren't counted, often outweigh it.", "The gradient at Ni1 and Ni2 is less sure than the known error says. In our repeats of gradients over 0.3 × 10²¹ V/m² that passed our other checks, our DFT code's and VASP's sizes differed by over a quarter at 17 of 48 sites of Ni and 12 of 44 of Ir, against 4% of all others.", "At Fe, a coarser mesh of k-points may change the gradient by up to a quarter, or by 0.04 × 10²¹ V/m² where it is small."]}, "run_times": {"this_property": ["Our DFT code, r²SCAN single point with electric field gradients, 2 runs (8 atoms, spin-polarised): 85 s (2,704 k-points) and 4.7 min (5,120 k-points) on 16 vCPUs (Intel Xeon).", "Our DFT code, r²SCAN single point (8 atoms, 1,200 k-points, spin-polarised): 2.9 min on 4 vCPUs (Intel Xeon).", "Together these used 1.8 vCPU-hours."]}}